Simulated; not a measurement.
{"formula": "Er2SiBr2", "space_group": "P-3m1", "property": "refractive index and optical absorption", "method": {"name": "r²SCAN+rVV10 by independent particles, moved to HSE06's gap, without excitons, local fields, phonons or spin–orbit coupling", "program": "our DFT code", "known_error": "We have no test with 4f electrons held in the core, and in our tests on 54 other crystals with direct gaps over 1.2 eV, it missed the refractive index measured below the gap by 3% on average."}, "notes": ["Local fields would lower the index and the absorption most for light polarised perpendicular to its layers. In our tests on four layered semiconductors, that index less the one within the layers was 0.2 to 0.6 too high, so a large birefringence may be half the real one, and a small one many times too small or of the wrong sign. The 4f electrons of Er are held in the core, so every transition from or to them is missing, and the real crystal can absorb light below these onsets.", "The onsets share the error of HSE06's gap. In our tests on six semiconductors with 4f electrons in the core, HSE06's gap was narrower than the measured one, mostly an edge of absorption, by 0.35 eV on average and by up to 0.6.", "The remaining notes are on the crystal's structure and ground state.", "Er is calculated as trivalent, with its 4f electrons held in the core, so their moment and levels are left out. Its PAW file is pslibrary's, regenerated with an added f projector that was set by agreement with VASP."], "caution": "Some of these results are doubtful; see the notes after them.", "values": {"refractive_index_at_long_wavelengths": 3.7, "electronic_permittivity": 13.7, "refractive_index_at_589_nm": 2.08, "refractive_index_at_589_nm_by_polarisation": {"across c": 1.85, "along c": 3.12}, "birefringence_at_long_wavelengths": 1.438, "birefringence_at_589_nm": 1.271, "abbe_number": null, "onset_of_direct_absorption_at_1_per_μm_eV": 0.76, "onset_above_band_gap_eV": 0.51, "onset_of_direct_absorption_at_10_per_μm_eV": 0.81, "direct_absorption_at_589_nm_per_μm": 36, "efficiency_of_an_ideal_solar_cell_0.5_μm_thick_by_direct_absorption_percent": 2.5}, "structure": {"cell": {"a": 4.044, "c": 9.76}, "sites": [["Er", "2d", "1/3", "2/3", 0.1605], ["Si", "1a", 0, 0, 0], ["Br", "2d", "1/3", "2/3", 0.661]], "relaxed_in": "r²SCAN+rVV10", "starting_structure": "a calculated one, made by putting other elements into a structure from the Materials Project or the Crystallography Open Database and relaxing it with the learned potential PET-OMat"}, "ground_state": {"method": "r²SCAN+rVV10", "program": "our DFT code", "energy_above_hull_meV_per_atom": 0, "magnetic_order_without_4f_moments": "none"}, "notes_on_the_results": {"notes": ["Every transition is moved up by 0.25 eV, which makes the least direct gap 0.76 eV, as in HSE06. The band gap in HSE06 is 0.26 eV, and without phonons nothing is absorbed between the two.", "The transition across r²SCAN+rVV10's least direct gap, at M, is allowed: its Kane energy 2|p|²/m is 1.66 eV, as a mean over polarisations (2.5 across c and 0.00 along c).", "Some polarisation reaches 1 per μm at 0.76 eV, and at 1.49 eV all of them do, a spread of 0.72 eV. By axis, it is first reached at 0.76 eV across c and 1.49 eV along c.", "Up to 8 eV, the mean ε₂, smoothed by 0.1 eV, has peaks of 18 at 1.0 eV, 4.7 at 3.5 eV, 6.4 at 5.3 eV and 7.7 at 7.4 eV.", "Light of 589 nm lies above the direct gap, so the index there is the real part of a complex one, which we haven't tested and which can change fast with the wavelength. The mean index doesn't rise from 656 nm to 486, where it is 2.53 and 2.00, so it has no Abbe number.", "Sunlight (AM1.5G) offers 69.0 mA/cm² above the band gap of 0.26 eV, of which a film 500 nm thick on a mirror, with no reflection at its front, absorbs 56.8 by direct transitions. With only the radiative loss of a perfect absorber with that gap, a film's efficiency would be 2.5%.", "Where absorption is strong near so narrow a direct gap, a small error in that gap changes the index greatly, even at long wavelengths. So the index, the permittivity and any birefringence may be far off.", "The remaining notes are on the crystal's structure and ground state.", "In r²SCAN+rVV10, a gap as narrow as this crystal's is often half the real one, or less."]}, "run_times": {"this_property": ["Our DFT code, HSE06 single point with band energies, 2 runs (5 atoms, 144 k-points): 41 s (bands at 2 k-points) and 99 s (bands at 6 k-points) on 16 vCPUs.", "Our DFT code, r²SCAN+rVV10 single point with independent-particle optics (5 atoms, 540 k-points, 56 bands, k·p interpolation between the k-points): 56 s on 4 vCPUs (Intel Xeon).", "Our DFT code, r²SCAN+rVV10 single point with independent-particle optics (5 atoms, 540 k-points, 1 k-point for the optics, 19 empty bands): 31 s on 4 vCPUs (Intel Xeon).", "Together these used 43 vCPU-minutes."]}}